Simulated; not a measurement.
{"formula": "K2CuNiF6", "space_group": "P4/mbm", "property": "relaxed structure and formation energy", "method": {"name": "r²SCAN+U (U = 3 eV on Cu and 2.4 eV on Ni)", "program": "dft", "known_error": "On oxides, oxysalts and halides of mono- and divalent Cu in our tests, each left out of the fit of its elements' energies, it missed measured formation enthalpies by 0.02 eV per atom on average. Its competing phases and elements may have used any of our builds. Put on one zero, their energies agreed within 0.13 meV per atom in nine of ten, but about one magnetic run in fifty ended in another state."}, "notes": ["A learned potential took the relaxation's first steps, and DFT finished it. No distortion of lower symmetry was looked for, except any that an order of spins or orbitals brings, so the crystal may be unstable against one.", "The hull is built from a list of measured and predicted phases of these elements, in the same method. Most of those were relaxed by a learned potential and then loosely by DFT, which in a few left the potential's cell as it was.", "The energies of the metals with a U, and of O₂, F₂ and Cl₂, each have a shift that is fitted to measured formation enthalpies.", "In our tests on fluorides of Cr and Co, the method favoured the metal's higher valence by about 0.2 eV per metal atom, which bears on the energy above the hull.", "A label such as F1 counts that element's sites, in the structure's order.", "The formation energy is relative to bcc K, Cu's fitted energy, Ni's fitted energy and F₂'s fitted energy.", "Our list of phases has no other structure of this formula, so none was compared.", "In our tests on five chlorides and bromides, the gap in r²SCAN with a U was up to 1.5 eV too narrow. We have tested no fluoride, whose gap may be several eV too narrow.", "r²SCAN+U can choose the wrong magnetic order, or give one to a crystal that really has none.", "Where Cu is beyond divalent, the gap and the moments can be false: r²SCAN with a U gave both to LaCuO₃, whose films are paramagnetic metals (Wang et al., arXiv:2504.07369, 2025).", "With a U, an order of the d orbitals can distort a crystal far more than it really does."], "caution": "Some of these results are doubtful; see the notes after them.", "values": {"formation_energy_eV_per_atom": -2.544, "energy_above_hull_meV_per_atom": 2, "band_gap_eV": 2.71, "gap_is_direct": false, "least_direct_gap_eV": 2.81, "density_g_per_cm3": 4.0, "volume_Å3_per_atom": 13.05, "magnetic_order": "antiferromagnetic", "kind_of_order_is_decided_in_this_method": true, "net_moment_μB_per_formula_unit": 0.0, "dimensions_of_bonding": 3, "is_polar": false, "nearest_neighbours_Å": {"Cu–F": 1.87, "Ni–F": 1.99, "K–F": 2.84}, "neighbours": {"K": "12 F (4 at 2.84, 4 at 2.85 and 4 at 2.86 Å) [KF₁₂ cuboctahedron]", "Cu": "6 F (2 at 1.87, 2 at 2.00 and 2 at 2.17 Å) [CuF₆ octahedron, uneven bonds]", "Ni": "6 F (2 at 1.99 and 4 at 2.02 Å) [NiF₆ octahedron]", "F1": "1 Ni at 1.99 Å, 1 Cu at 2.00 Å (Ni–F–Cu 180°) and 4 K at 2.86 Å", "F2": "2 Ni at 2.02 Å (180° apart) and 4 K at 2.84 Å", "F3": "2 Cu at 1.87 and 2.17 Å (180° apart) and 4 K at 2.85 Å"}, "shortest_distances_of_other_pairs_Å": {"K–Ni": 3.49, "K–Cu": 3.49, "K–K": 4.0, "Cu–Ni": 4.0}, "lowest_mixture_of_other_formulas": [{"formula": "KCuF3", "space_group": "I4/mcm", "share_of_atoms": 0.5, "formation_energy_eV_per_atom": -2.417, "structure_is_from": "the Materials Project"}, {"formula": "KNiF3", "space_group": "Pm-3m", "share_of_atoms": 0.5, "formation_energy_eV_per_atom": -2.675, "structure_is_from": "the Materials Project"}], "energy_above_that_mixture_meV_per_atom": 2}, "structure": {"cell": {"a": 5.715, "c": 7.993}, "sites": [["K", "4e", 0, 0, 0.2499], ["Cu", "2c", 0, 0.5, 0.5], ["Ni", "2d", 0, 0.5, 0], ["F", "4f", 0, 0.5, 0.2491], ["F", "4g", 0.25, 0.75, 0], ["F", "4h", 0.2315, 0.7315, 0.5]], "relaxed_in": "r²SCAN+U (U = 3 eV on Cu and 2.4 eV on Ni)", "before_relaxation": {"source": "a calculated one, made by putting other elements into a structure from the Materials Project or the Crystallography Open Database and relaxing it with the learned potential PET-OMat", "space_group": "P4/mmm", "cell": {"a": 4.074, "c": 8.145}, "sites": [["K", "2g", 0, 0, 0.2484], ["Cu", "1c", 0.5, 0.5, 0], ["Ni", "1d", 0.5, 0.5, 0.5], ["F", "2e", 0, 0.5, 0.5], ["F", "2f", 0, 0.5, 0], ["F", "2h", 0.5, 0.5, 0.2511]]}}, "notes_on_the_results": {"notes": ["The crystal's relaxation began in space group P4/mmm with 10 atoms in the primitive cell, and didn't keep that symmetry.", "Through its 6 F, Cu shares corners with 4 Cu (Cu–F–Cu 180°) and 2 Ni. Through its 6 F, Ni shares corners with 2 Cu and 4 Ni (Ni–F–Ni 180°). That count leaves out K.", "Occupations of the d shells' natural orbitals, out of 1 for each spin, with U = 3 eV on Cu and 2.4 eV on Ni: Cu, majority 1.00 × 3, 0.99 × 2 and minority 1.00 × 3, 0.99, 0.22; Ni, majority 1.00 × 3, 0.99 × 2 and minority 1.00 × 3, 0.11, 0.10.", "The electrons with a U may settle in several states, and this is the lowest that a search found in this cell. The orbitals with a U have less symmetry than the starting structure, and the atoms were free to follow.", "The band gap is indirect, from Γ to A. The least direct gap lies at a point near k = (0.25, 0.25, 0). Here k is in the reciprocal axes of the conventional cell."]}, "run_times": {"relaxation_and_ground_state": ["r²SCAN+U single point, 19 runs: from 7 s (10 atoms, 64 k-points, light settings) to 35 s (20 atoms, 36 k-points, spin-polarised) on 4 vCPUs, summing to 4.8 min.", "r²SCAN+U single point (20 atoms, 150 k-points, spin-polarised): 8 s on 16 vCPUs (Intel Xeon).", "r²SCAN+U search for the lowest filling of the orbitals, 4 runs (18 k-points, spin-polarised, light settings): from 16 s (20 atoms) to 56 s (10 atoms) on 4 vCPUs, summing to 2.3 min.", "r²SCAN+U search for the lowest filling of the orbitals (20 atoms, 18 k-points, spin-polarised, light settings): 8 s on 16 vCPUs (Intel Xeon).", "r²SCAN+U relaxation, 6 runs (spin-polarised): from 6 s (10 atoms, 150 k-points, 6 steps) to 21 s (20 atoms, 150 k-points, 2 steps) on 16 vCPUs, summing to 88 s.", "r²SCAN+U relaxation, 6 runs (20 atoms, spin-polarised): from 15 s to 74 s (both of those: 150 k-points, 2 steps) on 16 vCPUs (Intel Xeon), summing to 3.9 min.", "r²SCAN+U single point, 2 runs (20 atoms, 36 k-points, spin-polarised, light settings): 9 to 14 s each on 16 vCPUs (Intel Xeon).", "r²SCAN+U single point with band energies, 2 runs (20 atoms, 150 k-points, spin-polarised): 19 s (bands at 58 k-points) and 24 s (bands at 35 k-points) on 16 vCPUs (Intel Xeon).", "Together these used 2.3 vCPU-hours."]}}